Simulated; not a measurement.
{"material": "amorphous Zn₅₉In₄₁ oxide", "nominal_atomic_percent": {"In": 18.59, "O": 54.65, "Zn": 26.76}, "how_its_cells_were_made": "The learned potential PET-MAD-S 1.6 cooled 6 melts of about 97 atoms (starting temperature 2800 to 3500 K) at 64 to 190 K/ps, with its pressure corrected to DFT's, to 45% of their starting temperature, and then to 300 K in a few ps. VASP, in r²SCAN+rVV10 without spin, then relaxed each glass's atoms and volume at 0 K. Springs kept the hot anions from pairing. So fast a quench leaves more disorder than a real glass has, and the composition may really crystallise or unmix.", "cell": "Number 4 of 6. One cell's values scatter about the glass's.", "atoms_in_the_cell": {"In": 18, "O": 53, "Zn": 26}, "structure": {"method": "A learned potential's quench, last relaxed in r²SCAN+rVV10 by our DFT code.", "cubic_cell_side_angstrom": 10.729, "positions_angstrom": {"In": [[3.14, 9.9, 1.23], [7.52, 10.27, 9.17], [0.09, 2.15, 5.38], [8.18, 1.5, 3.47], [0.26, 0.01, 2.35], [10.13, 4.09, 2.61], [7.27, 4.17, 5.36], [0.61, 10.72, 8.97], [6.08, 9.04, 3.87], [6.55, 2.94, 8.69], [2.01, 2.55, 0.44], [9.85, 5.23, 7.71], [3.09, 5.32, 8.14], [1.26, 5.59, 4.81], [8.34, 6.82, 2.99], [4.15, 8.48, 6.82], [9.32, 1.66, 10.64], [4.7, 5.92, 4.14]], "O": [[8.1, 8.27, 4.76], [10.44, 6.15, 3.36], [4.94, 5.4, 2.13], [9.12, 0.9, 5.48], [3.34, 3.2, 2.08], [3.57, 1.65, 5.01], [10.31, 10.22, 0.29], [3.06, 5.06, 6.02], [6.93, 2.51, 6.65], [7.82, 5.44, 7.05], [9.14, 0.62, 8.59], [1.54, 8.99, 2.49], [6.86, 8.32, 2.13], [1.18, 4.65, 8.59], [8.37, 3.3, 9.64], [9.38, 7.73, 1.29], [6.91, 6.03, 4.39], [5.92, 3.06, 0.13], [4.88, 10.61, 0.21], [10.07, 3.26, 7.02], [6.6, 5.86, 10.25], [2.24, 8.93, 5.78], [0.49, 1.96, 9.86], [6.06, 0.87, 8.55], [2.03, 0.91, 1.67], [9.73, 6.22, 9.52], [2.46, 9.99, 9.8], [4.64, 7.87, 4.83], [7.34, 8.52, 10.07], [1.01, 3.6, 4.12], [6.46, 0.1, 4.87], [7.69, 0.42, 0.42], [2.87, 7.38, 8.07], [4.09, 8.02, 0.55], [3.22, 2.27, 9.44], [10.72, 8.85, 8.36], [3.36, 5.32, 10.38], [0.21, 6.42, 6.36], [5.29, 3.92, 4.55], [2.65, 6.36, 3.42], [8.83, 3.34, 4.26], [4.24, 9.96, 3.11], [9.02, 10.32, 3.04], [5.07, 4.42, 8.19], [8.41, 5.03, 1.8], [9.75, 2.06, 1.97], [1.21, 1.16, 7.14], [1.09, 0.74, 4.23], [6.24, 1.87, 2.71], [6.0, 7.67, 7.39], [0.99, 4.32, 1.14], [4.12, 10.54, 7.14], [1.24, 7.21, 0.2]], "Zn": [[3.99, 0.42, 9.12], [6.31, 6.04, 8.36], [2.42, 0.2, 5.92], [0.58, 7.35, 2.05], [5.26, 3.54, 2.46], [4.95, 6.3, 0.44], [5.99, 1.25, 0.85], [2.79, 5.15, 1.79], [7.3, 7.13, 6.06], [1.06, 8.0, 7.06], [2.68, 7.99, 9.91], [5.82, 8.88, 0.5], [7.46, 4.26, 0.4], [5.78, 0.74, 6.57], [10.46, 8.24, 10.19], [0.64, 5.45, 10.33], [4.31, 3.71, 10.09], [3.8, 3.38, 5.64], [4.92, 0.93, 3.83], [1.09, 2.79, 8.18], [2.81, 8.56, 3.93], [8.91, 9.87, 5.01], [8.72, 1.82, 7.18], [8.25, 6.82, 10.6], [2.33, 2.09, 3.38], [8.48, 9.51, 1.28]]}}, "density": {"method": "The volume that VASP's r²SCAN+rVV10 gave after the learned potential's quench.", "known_error": "It was 4% from the measured density (root mean square) in 45 oxide glasses and dense films.", "g_per_cm3": 6.21}, "thermal_conductivity": {"method": "Calculated by the harmonic theory of Allen and Feldman, in r²SCAN+rVV10 without spin, by our plane-wave PAW DFT code. That relaxed the cell's atoms again at its volume, to 0.003 eV/Å, and found its force constants by perturbation theory, at 500 eV and Γ. They were interpolated to 4×4×4 wavevectors, with the long-ranged forces of the Born charges. A mode's diffusivity sums its couplings to the others by the heat flux, and we gave that sum's delta function a Gaussian's standard deviation of 0.95 meV, which is four spacings of the lower half of the modes. The modes have Bose–Einstein statistics, and the structure is frozen at every temperature. Anharmonicity, the long free paths of sound waves, any electrons' heat and a film's interfaces are left out.", "known_error": "It usually reads low, and it failed its check on films. For about 55 bulk oxide glasses at room temperature, it gave a median 0.8 of the measured value, and 0.65 to 1.1 for eight in ten. About a quarter of those were measured as diffusivities, which we multiplied by our own heat capacities. For 19 oxide and nitride films the median was 0.8 too, but that range was 0.5 to 1.6, and it predicted the changes between one laboratory's films no better than assuming none. In–Zn and In–Ga–Zn oxides read 0.45 to 0.75, and no oxide of Hf or Zr could be checked. Other temperatures are nearly unchecked, and the cold values can be much lower still, as Si₃N₄'s was at 100 K.", "cautions": ["Some of these results are doubtful; see the notes after them."], "at_300_k_w_per_m_k": 0.759, "along_x_y_and_z_at_300_k_w_per_m_k": [0.723, 0.797, 0.756], "by_temperature_w_per_m_k": {"100 K": 0.447, "150 K": 0.576, "200 K": 0.662, "250 K": 0.72, "300 K": 0.759, "400 K": 0.805, "500 K": 0.829, "600 K": 0.843}, "notes_on_the_results": {"cautions": ["In this cell, the Bragg reflections are near or over our limit for a glass, so there may be some crystalline order."]}}, "dielectric_response": {"method": "Perturbation theory in r²SCAN+rVV10 by our DFT code, on a shifted 2×2×2 mesh, with the ions' part from the harmonic modes at Γ. One soft mode can dominate that part in a cell.", "known_error": "These weren't themselves checked against measurements. In 356 oxide cells both constants were a median 2% above those of a method in VASP, whose static constant erred by about 25% against measured oxides. That one was 1.6 to 1.8 times too high for five of nine films with much La or Zr, and only 0.4 to 0.6 of the four highest measured constants, those of Nb₂O₅, SrTa₂O₆, LaLuO₃ and a bismuth borate.", "electronic_dielectric_constant": 4.49, "static_dielectric_constant": 14.5, "mean_born_charges_e": {"In": 3.18, "O": -2.11, "Zn": 2.09}}, "notes_on_the_results": {"remarks": ["1 of the 6 melts showed Bragg peaks at first, and ended amorphous only when cooled again, faster."]}, "run_times": ["r²SCAN+rVV10 relaxation, perturbation theory with a field and Allen–Feldman sums in our DFT code (97 atoms): 617 s on 16 vCPUs (AMD EPYC)."]}